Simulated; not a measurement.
{"formula": "Sc5Zn2Sb", "space_group": "I4/mcm", "property": "relaxed structure and formation energy", "method": {"name": "r²SCAN", "program": "dft", "known_error": "On alloys and other crystals with few anions or none in our tests, it missed measured formation enthalpies by 0.05 eV per atom and volumes by 1.5% on average. Its competing phases and elements may have used any of our builds. Put on one zero, their energies agreed within 0.13 meV per atom in nine of ten, but about one magnetic run in fifty ended in another state."}, "notes": ["A learned potential took the relaxation's first steps, and DFT finished it. No distortion of lower symmetry was looked for, except any that an order of spins or orbitals brings, so the crystal may be unstable against one.", "The values with spin–orbit coupling rest on a further run, with no atom moved. All the others leave it out.", "The hull is built from a list of measured and predicted phases of these elements, in the same method. Most of those were relaxed by a learned potential and then loosely by DFT, which in a few left the potential's cell as it was.", "In our tests the cohesive energies of 22 transition metals missed by 0.4 eV per atom on average, and a compound carries its elements' errors in proportion.", "The states at the Fermi level are averaged over about 0.1 eV.", "A label such as Sc1 counts that element's sites, in the structure's order.", "The formation energy is relative to hcp Sc (ferromagnetic in r²SCAN, unlike the real metal; the moments lower that metal by about 40 meV per Sc atom), hcp Zn and rhombohedral Sb.", "Our list of phases has no other structure of this formula, so none was compared."], "structure": {"cell": {"a": 7.499, "c": 12.048}, "sites": [["Sc", "4c", 0, 0, 0], ["Sc", "16l", 0.1556, 0.6556, 0.1449], ["Zn", "8h", 0.3644, 0.8644, 0], ["Sb", "4a", 0, 0, 0.25]], "relaxed_in": "r²SCAN", "before_relaxation": {"source": "a calculated one from the Alexandria database", "space_group": "I4/mcm", "cell": {"a": 7.546, "c": 12.007}, "sites": [["Sc", "4c", 0, 0, 0], ["Sc", "16l", 0.1545, 0.6545, 0.146], ["Zn", "8h", 0.3625, 0.8625, 0], ["Sb", "4a", 0, 0, 0.25]]}}, "values": {"formation_energy_eV_per_atom": -0.535, "energy_above_hull_meV_per_atom": 15, "cohesive_energy_eV_per_atom": 3.74, "band_gap_eV": 0.0, "states_at_fermi_level_per_eV_per_atom": 0.7, "unenhanced_sommerfeld_coefficient_mJ_per_K2_per_mol_of_atoms": 1.66, "density_g_per_cm3": 4.68, "volume_Å3_per_atom": 21.17, "magnetic_order": "none", "formation_energy_with_spin_orbit_eV_per_atom": -0.534, "band_gap_with_spin_orbit_eV": 0.0, "states_at_fermi_level_with_spin_orbit_per_eV_per_atom": 0.7, "dimensions_of_bonding": 3, "is_polar": false, "nearest_neighbours_Å": {"Sc–Zn": 2.8, "Sc–Sb": 3.01}, "neighbours": {"Sc1": "4 Zn at 2.92 Å, 2 Sb at 3.01 Å and 8 Sc at 3.33 Å", "Sc2": "3 Zn (2 at 2.80 and 1 at 2.82 Å), 2 Sb at 3.10 Å and 7 Sc at 3.23 to 3.49 Å", "Zn": "8 Sc (4 at 2.80, 2 at 2.82 and 2 at 2.92 Å) and 1 Zn at 2.88 Å", "Sb": "10 Sc (2 at 3.01 and 8 at 3.10 Å)"}, "lowest_mixture_of_other_formulas": [{"formula": "Sc2Sb", "space_group": "P4/nmm", "share_of_atoms": 0.375, "formation_energy_eV_per_atom": -0.899, "structure_is_from": "the Materials Project"}, {"formula": "Sc2Zn", "space_group": "Pnma", "share_of_atoms": 0.375, "formation_energy_eV_per_atom": -0.295, "structure_is_from": "OQMD"}, {"formula": "ScZn", "space_group": "Pm-3m", "share_of_atoms": 0.25, "formation_energy_eV_per_atom": -0.407, "structure_is_from": "the Materials Project"}], "energy_above_that_mixture_meV_per_atom": 15}, "notes_on_the_results": {"notes": ["The relaxed crystal is itself among the listed phases, one from Alexandria.", "No lower state came from starting with parallel or opposed spins. The first, coarse run had moments, which died in the relaxation."]}, "run_times": {"relaxation_and_ground_state": ["The learned potential PET-MAD, first guess at the structure, which DFT may not use (16 atoms): 15 s on 4 vCPUs (AMD EPYC).", "r²SCAN single point, 7 runs (16 atoms): from 16 s (3×3×3 k-mesh, spin-polarised) to 52 s (128 k-points, spin-polarised, light settings) on 4 vCPUs, summing to 3.8 min.", "r²SCAN single point, 4 runs (16 atoms, 128 k-points, spin-polarised, light settings): 18 to 32 s each on 16 vCPUs (AMD EPYC), summing to 94 s.", "r²SCAN relaxation, 2 runs (16 atoms, 5×5×5 k-mesh, spin-polarised, 5 steps): 32 to 39 s each on 16 vCPUs (AMD EPYC).", "r²SCAN single point with band energies (16 atoms, 128 k-points, bands at 70 k-points): 13 s on 16 vCPUs (AMD EPYC).", "r²SCAN single point with density of states (16 atoms, 75 k-points, 600-point k-mesh for the density of states): 10 s on 16 vCPUs (AMD EPYC).", "r²SCAN+SOC single point with density of states (16 atoms, 75 k-points, 600-point k-mesh for the density of states): 30 s on 16 vCPUs (AMD EPYC).", "Together these used 74 vCPU-minutes."]}}